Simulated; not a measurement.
{"material": "amorphous Sc₀.₆La₀.₄O₁.₅ on GaN", "family": "amorphous insulators on GaN and silicon carbide", "design": {"channel": "GaN", "host": "Sc", "guest": "La", "share": 0.4, "nitrogen": 0}, "what": "one periodic stack of amorphous Sc₀.₆La₀.₄O₁.₅ and GaN(0001), with two interfaces", "formula": "Ga120La17Sc25H18N120O72", "method": "Quenched from the melt with the learned potential PET-MAD, and partly relaxed in r²SCAN with the channel's inner planes held. The barriers use this stack's line-up, HSE06 edges for the channel, and dielectric-dependent PBE0 edges for the vibrating glass. The channel is two mirrored halves, whose backs are capped with hydrogen and face each other across a gap.", "check_against_measurements": {"summary": "Barriers for holes were compared with 18 photoemission values from three groups, mostly of simple oxides on GaN. A change of insulator within one group's values was 0.63 eV off, against 1.03 eV for predicting no change, but among the metal oxides alone it was hardly better than predicting no change. Barriers for electrons failed the same check (1.6 eV off, no better than no change), and oxynitrides, the interface's own dipole and the other properties are unchecked.", "properties": {"barrier for holes": {"bar": "missed, with an error in a change of 0.63 eV, where 0.5 was allowed and predicting no change gives 1.03", "least_change_taken_as_resolved": "0.65 eV"}}, "failed": {"barrier for electrons": "an error in a change of 1.63 eV, against a bar of 0.50 and 1.60 for predicting no change"}}, "known_limit": "Against 12 measured cases on GaN and SiC, ten of this method's conduction edges were within about 0.8 eV, as often high as low. MgO's was about 3 eV too low, and that of an oxide of Al and Ti 1.5 eV too high. So a change in the barrier for electrons between insulators was no better than predicting none.", "caveats": ["By our own rule, a cell is partly crystallised if its cations' strongest Bragg peak is over half a perfect crystal's. Glassy ones have 0.15 to 0.4 of it, and some lie between.", "The hybrid's gaps of these glasses can miss those of real films by about 2 eV either way. Silica's is 9.9 eV against a measured 8.9 (Afanas'ev and Stesmans, 2000), and MgO's barriers on GaN are 2.3 eV for holes and 0.1 for electrons, against a measured 1.2 and 2.8 (Supardan and colleagues, 2019)."], "quench_ps": 13.8, "partly_crystallised": false, "strongest_bragg_peak_of_the_cations": 0.241, "barriers_ev": {"electrons": 1.474, "holes": 0.995}, "r2scan_gap_at_one_k_point_ev": 2.069, "largest_force_left_ev_angstrom": 0.068, "structure_from_learned_potential": {"lattice_angstrom": [[9.567, 5.524, 0.0], [-9.567, 5.524, 0.0], [0.0, 0.0, 47.504]], "sites_fractional": [["Ga", 0.0046, 0.4966, 0.5919], ["Ga", 0.1701, 0.8302, 0.5917], ["Ga", 0.004, 0.0034, 0.5938], ["Ga", 0.1718, 0.3326, 0.5898], ["Ga", 0.3378, 0.6651, 0.5909], ["Ga", 0.335, 0.1626, 0.5897], ["Ga", 0.504, 0.4986, 0.5894], ["Ga", 0.6715, 0.8311, 0.5912], ["Ga", 0.504, 0.9973, 0.59], ["Ga", 0.6725, 0.3316, 0.5899], ["Ga", 0.8388, 0.6655, 0.5915], ["Ga", 0.8349, 0.1621, 0.5902], ["N", 0.1703, 0.6645, 0.5778], ["N", 0.336, 0.9956, 0.5771], ["N", 0.1699, 0.1651, 0.5772], ["N", 0.3382, 0.5003, 0.5767], ["N", 0.5041, 0.8311, 0.5773], ["N", 0.5037, 0.3312, 0.5772], ["N", 0.6717, 0.6648, 0.5772], ["N", 0.8364, 0.9964, 0.5774], ["N", 0.6685, 0.1639, 0.5767], ["N", 0.8389, 0.4995, 0.5775], ["N", 0.0048, 0.8348, 0.5789], ["N", 0.0027, 0.3306, 0.5773], ["Ga", 0.167, 0.6664, 0.5364], ["Ga", 0.3334, 0.9989, 0.536], ["Ga", 0.1663, 0.1657, 0.5362], ["Ga", 0.3338, 0.5002, 0.5357], ["Ga", 0.5007, 0.8329, 0.5361], ["Ga", 0.5005, 0.333, 0.5359], ["Ga", 0.6677, 0.6668, 0.5361], ["Ga", 0.834, 0.9993, 0.5364], ["Ga", 0.6669, 0.1662, 0.5357], ["Ga", 0.8344, 0.5005, 0.5363], ["Ga", 0.0008, 0.8342, 0.5371], ["Ga", 0.0002, 0.3333, 0.5362], ["N", 0.0, 0.5, 0.5225], ["N", 0.1667, 0.8333, 0.5225], ["N", 0.0, 0.0, 0.5225], ["N", 0.1667, 0.3333, 0.5225], ["N", 0.3333, 0.6667, 0.5225], ["N", 0.3333, 0.1667, 0.5225], ["N", 0.5, 0.5, 0.5225], ["N", 0.6667, 0.8333, 0.5225], ["N", 0.5, 0.0, 0.5225], ["N", 0.6667, 0.3333, 0.5225], ["N", 0.8333, 0.6667, 0.5225], ["N", 0.8333, 0.1667, 0.5225], ["Ga", 0.0, 0.5, 0.4813], ["Ga", 0.1667, 0.8333, 0.4813], ["Ga", 0.0, 0.0, 0.4813], ["Ga", 0.1667, 0.3333, 0.4813], ["Ga", 0.3333, 0.6667, 0.4813], ["Ga", 0.3333, 0.1667, 0.4813], ["Ga", 0.5, 0.5, 0.4813], ["Ga", 0.6667, 0.8333, 0.4813], ["Ga", 0.5, 0.0, 0.4813], ["Ga", 0.6667, 0.3333, 0.4813], ["Ga", 0.8333, 0.6667, 0.4813], ["Ga", 0.8333, 0.1667, 0.4813], ["N", 0.1667, 0.6667, 0.4678], ["N", 0.3333, 1.0, 0.4678], ["N", 0.1667, 0.1667, 0.4678], ["N", 0.3333, 0.5, 0.4678], ["N", 0.5, 0.8333, 0.4678], ["N", 0.5, 0.3333, 0.4678], ["N", 0.6667, 0.6667, 0.4678], ["N", 0.8333, 1.0, 0.4678], ["N", 0.6667, 0.1667, 0.4678], ["N", 0.8333, 0.5, 0.4678], ["N", 0.0, 0.8333, 0.4678], ["N", 1.0, 0.3333, 0.4678], ["Ga", 0.1667, 0.6667, 0.4266], ["Ga", 0.3333, 1.0, 0.4266], ["Ga", 0.1667, 0.1667, 0.4266], ["Ga", 0.3333, 0.5, 0.4266], ["Ga", 0.5, 0.8333, 0.4266], ["Ga", 0.5, 0.3333, 0.4266], ["Ga", 0.6667, 0.6667, 0.4266], ["Ga", 0.8333, 1.0, 0.4266], ["Ga", 0.6667, 0.1667, 0.4266], ["Ga", 0.8333, 0.5, 0.4266], ["Ga", 0.0, 0.8333, 0.4266], ["Ga", 1.0, 0.3333, 0.4266], ["N", 0.0, 0.5, 0.4131], ["N", 0.1667, 0.8333, 0.4131], ["N", 0.0, 0.0, 0.4131], ["N", 0.1667, 0.3333, 0.4131], ["N", 0.3333, 0.6667, 0.4131], ["N", 0.3333, 0.1667, 0.4131], ["N", 0.5, 0.5, 0.4131], ["N", 0.6667, 0.8333, 0.4131], ["N", 0.5, 0.0, 0.4131], ["N", 0.6667, 0.3333, 0.4131], ["N", 0.8333, 0.6667, 0.4131], ["N", 0.8333, 0.1667, 0.4131], ["Ga", 0.0, 0.5, 0.3719], ["Ga", 0.1667, 0.8333, 0.3719], ["Ga", 0.0, 0.0, 0.3719], ["Ga", 0.1667, 0.3333, 0.3719], ["Ga", 0.3333, 0.6667, 0.3719], ["Ga", 0.3333, 0.1667, 0.3719], ["Ga", 0.5, 0.5, 0.3719], ["Ga", 0.6667, 0.8333, 0.3719], ["Ga", 0.5, 0.0, 0.3719], ["Ga", 0.6667, 0.3333, 0.3719], ["Ga", 0.8333, 0.6667, 0.3719], ["Ga", 0.8333, 0.1667, 0.3719], ["N", 0.1667, 0.6667, 0.3585], ["N", 0.3333, 1.0, 0.3585], ["N", 0.1667, 0.1667, 0.3585], ["N", 0.3333, 0.5, 0.3585], ["N", 0.5, 0.8333, 0.3585], ["N", 0.5, 0.3333, 0.3585], ["N", 0.6667, 0.6667, 0.3585], ["N", 0.8333, 1.0, 0.3585], ["N", 0.6667, 0.1667, 0.3585], ["N", 0.8333, 0.5, 0.3585], ["N", 0.0, 0.8333, 0.3585], ["N", 1.0, 0.3333, 0.3585], ["H", 0.3333, 1.0, 0.337], ["H", 0.1667, 0.1667, 0.337], ["H", 0.3333, 0.5, 0.337], ["H", 0.5, 0.8333, 0.337], ["H", 0.6667, 0.6667, 0.337], ["H", 0.6667, 0.1667, 0.337], ["H", 0.8333, 0.5, 0.337], ["H", 0.0, 0.8333, 0.337], ["H", 1.0, 0.3333, 0.337], ["Ga", 0.0003, 0.4974, 0.9986], ["Ga", 0.167, 0.8332, 0.9973], ["Ga", 0.9977, 0.9962, 0.9993], ["Ga", 0.1629, 0.3315, 0.9987], ["Ga", 0.3338, 0.6711, 0.9998], ["Ga", 0.3312, 0.1643, 0.0083], ["Ga", 0.4974, 0.5018, 0.0005], ["Ga", 0.6717, 0.8326, 0.0028], ["Ga", 0.5009, 0.0016, 0.0011], ["Ga", 0.6685, 0.3336, 0.0004], ["Ga", 0.834, 0.6632, 0.0009], ["Ga", 0.8318, 0.165, 0.9985], ["N", 0.1657, 0.668, 0.0126], ["N", 0.3319, 0.9973, 0.014], ["N", 0.1641, 0.1651, 0.0134], ["N", 0.3297, 0.5001, 0.0129], ["N", 0.5024, 0.8349, 0.014], ["N", 0.4992, 0.3334, 0.0135], ["N", 0.6666, 0.6622, 0.0145], ["N", 0.8366, 0.0026, 0.0139], ["N", 0.6675, 0.1673, 0.0138], ["N", 0.8337, 0.4977, 0.0139], ["N", 0.0008, 0.832, 0.0131], ["N", 0.9978, 0.3301, 0.0131], ["Ga", 0.1661, 0.6666, 0.0539], ["Ga", 0.3328, 0.9969, 0.0556], ["Ga", 0.1639, 0.1666, 0.0554], ["Ga", 0.3323, 0.5001, 0.0542], ["Ga", 0.5001, 0.833, 0.0549], ["Ga", 0.5022, 0.3354, 0.0556], ["Ga", 0.6672, 0.6661, 0.0552], ["Ga", 0.8342, 0.0014, 0.0547], ["Ga", 0.6677, 0.1669, 0.0547], ["Ga", 0.8343, 0.5001, 0.0547], ["Ga", 0.0006, 0.8333, 0.0542], ["Ga", 0.9993, 0.333, 0.0541], ["N", 0.0, 0.5, 0.0681], ["N", 0.1667, 0.8333, 0.0681], ["N", 0.0, 0.0, 0.0681], ["N", 0.1667, 0.3333, 0.0681], ["N", 0.3333, 0.6667, 0.0681], ["N", 0.3333, 0.1667, 0.0681], ["N", 0.5, 0.5, 0.0681], ["N", 0.6667, 0.8333, 0.0681], ["N", 0.5, 0.0, 0.0681], ["N", 0.6667, 0.3333, 0.0681], ["N", 0.8333, 0.6667, 0.0681], ["N", 0.8333, 0.1667, 0.0681], ["Ga", 0.0, 0.5, 0.1093], ["Ga", 0.1667, 0.8333, 0.1093], ["Ga", 0.0, 0.0, 0.1093], ["Ga", 0.1667, 0.3333, 0.1093], ["Ga", 0.3333, 0.6667, 0.1093], ["Ga", 0.3333, 0.1667, 0.1093], ["Ga", 0.5, 0.5, 0.1093], ["Ga", 0.6667, 0.8333, 0.1093], ["Ga", 0.5, 0.0, 0.1093], ["Ga", 0.6667, 0.3333, 0.1093], ["Ga", 0.8333, 0.6667, 0.1093], ["Ga", 0.8333, 0.1667, 0.1093], ["N", 0.1667, 0.6667, 0.1228], ["N", 0.3333, 1.0, 0.1228], ["N", 0.1667, 0.1667, 0.1228], ["N", 0.3333, 0.5, 0.1228], ["N", 0.5, 0.8333, 0.1228], ["N", 0.5, 0.3333, 0.1228], ["N", 0.6667, 0.6667, 0.1228], ["N", 0.8333, 1.0, 0.1228], ["N", 0.6667, 0.1667, 0.1228], ["N", 0.8333, 0.5, 0.1228], ["N", 0.0, 0.8333, 0.1228], ["N", 1.0, 0.3333, 0.1228], ["Ga", 0.1667, 0.6667, 0.164], ["Ga", 0.3333, 1.0, 0.164], ["Ga", 0.1667, 0.1667, 0.164], ["Ga", 0.3333, 0.5, 0.164], ["Ga", 0.5, 0.8333, 0.164], ["Ga", 0.5, 0.3333, 0.164], ["Ga", 0.6667, 0.6667, 0.164], ["Ga", 0.8333, 1.0, 0.164], ["Ga", 0.6667, 0.1667, 0.164], ["Ga", 0.8333, 0.5, 0.164], ["Ga", 0.0, 0.8333, 0.164], ["Ga", 1.0, 0.3333, 0.164], ["N", 0.0, 0.5, 0.1775], ["N", 0.1667, 0.8333, 0.1775], ["N", 0.0, 0.0, 0.1775], ["N", 0.1667, 0.3333, 0.1775], ["N", 0.3333, 0.6667, 0.1775], ["N", 0.3333, 0.1667, 0.1775], ["N", 0.5, 0.5, 0.1775], ["N", 0.6667, 0.8333, 0.1775], ["N", 0.5, 0.0, 0.1775], ["N", 0.6667, 0.3333, 0.1775], ["N", 0.8333, 0.6667, 0.1775], ["N", 0.8333, 0.1667, 0.1775], ["Ga", 0.0, 0.5, 0.2187], ["Ga", 0.1667, 0.8333, 0.2187], ["Ga", 0.0, 0.0, 0.2187], ["Ga", 0.1667, 0.3333, 0.2187], ["Ga", 0.3333, 0.6667, 0.2187], ["Ga", 0.3333, 0.1667, 0.2187], ["Ga", 0.5, 0.5, 0.2187], ["Ga", 0.6667, 0.8333, 0.2187], ["Ga", 0.5, 0.0, 0.2187], ["Ga", 0.6667, 0.3333, 0.2187], ["Ga", 0.8333, 0.6667, 0.2187], ["Ga", 0.8333, 0.1667, 0.2187], ["N", 0.1667, 0.6667, 0.2322], ["N", 0.3333, 1.0, 0.2322], ["N", 0.1667, 0.1667, 0.2322], ["N", 0.3333, 0.5, 0.2322], ["N", 0.5, 0.8333, 0.2322], ["N", 0.5, 0.3333, 0.2322], ["N", 0.6667, 0.6667, 0.2322], ["N", 0.8333, 1.0, 0.2322], ["N", 0.6667, 0.1667, 0.2322], ["N", 0.8333, 0.5, 0.2322], ["N", 0.0, 0.8333, 0.2322], ["N", 1.0, 0.3333, 0.2322], ["H", 0.3333, 1.0, 0.2536], ["H", 0.1667, 0.1667, 0.2536], ["H", 0.3333, 0.5, 0.2536], ["H", 0.5, 0.8333, 0.2536], ["H", 0.6667, 0.6667, 0.2536], ["H", 0.6667, 0.1667, 0.2536], ["H", 0.8333, 0.5, 0.2536], ["H", 0.0, 0.8333, 0.2536], ["H", 1.0, 0.3333, 0.2536], ["O", 0.2111, 0.5133, 0.6801], ["Sc", 0.4862, 0.3428, 0.9366], ["Sc", 0.3694, 0.6495, 0.7091], ["O", 0.8713, 0.2223, 0.8515], ["Sc", 0.9589, 0.4027, 0.8721], ["O", 0.3934, 0.8425, 0.8073], ["O", 0.745, 0.5617, 0.8119], ["La", 0.362, 0.3674, 0.7756], ["O", 0.011, 0.65, 0.6757], ["O", 0.8436, 0.0317, 0.8046], ["Sc", 0.0004, 0.8319, 0.9389], ["O", 0.6654, 0.4814, 0.6729], ["O", 0.1751, 0.8634, 0.9591], ["O", 0.2372, 0.9979, 0.687], ["Sc", 0.8619, 0.0183, 0.8475], ["O", 0.2696, 0.426, 0.8207], ["O", 0.8396, 0.3135, 0.6753], ["O", 0.5077, 0.9873, 0.63], ["O", 0.3517, 0.6974, 0.9612], ["La", 0.4708, 0.0073, 0.7135], ["La", 0.0201, 0.2889, 0.8096], ["O", 0.5127, 0.1625, 0.6743], ["O", 0.9911, 0.6585, 0.9125], ["O", 0.4942, 0.4971, 0.9617], ["Sc", 0.6602, 0.809, 0.8851], ["O", 0.5099, 0.2412, 0.7979], ["La", 0.3547, 0.9956, 0.8304], ["O", 0.8187, 0.4719, 0.8598], ["O", 0.9366, 0.7404, 0.7741], ["Sc", 0.3394, 0.4901, 0.6521], ["O", 0.5787, 0.9868, 0.9122], ["Sc", 0.234, 0.1629, 0.7017], ["O", 0.644, 0.4647, 0.7547], ["O", 0.1324, 0.203, 0.7783], ["Sc", 0.682, 0.1646, 0.6538], ["O", 0.1195, 0.9517, 0.9052], ["La", 0.6018, 0.8911, 0.7798], ["O", 0.7896, 0.3078, 0.9064], ["O", 0.6196, 0.1058, 0.7529], ["Sc", 0.5363, 0.8484, 0.9458], ["O", 0.3527, 0.1524, 0.6283], ["O", 0.5704, 0.6591, 0.7986], ["O", 0.6461, 0.9952, 0.6816], ["Sc", 0.1702, 0.6524, 0.6563], ["O", 0.6568, 0.4844, 0.9166], ["La", 0.7827, 0.9353, 0.7107], ["O", 0.5818, 0.1834, 0.856], ["Sc", 0.5171, 0.8316, 0.6531], ["O", 0.306, 0.8589, 0.8683], ["Sc", 0.6397, 0.3534, 0.8848], ["Sc", 0.858, 0.5012, 0.9368], ["La", 0.0065, 0.2463, 0.6591], ["O", 0.3559, 0.3325, 0.6774], ["O", 0.49, 0.6281, 0.8637], ["O", 0.8372, 0.6612, 0.631], ["Sc", 0.6197, 0.6096, 0.8361], ["O", 0.4921, 0.8235, 0.7332], ["O", 0.7948, 0.7781, 0.6852], ["La", 0.2791, 0.5013, 0.931], ["O", 0.5364, 0.4029, 0.8523], ["O", 0.8105, 0.3588, 0.7954], ["Sc", 0.6512, 0.2859, 0.7676], ["O", 0.8373, 0.6572, 0.9615], ["O", 0.6769, 0.326, 0.6293], ["O", 0.6586, 0.3301, 0.9615], ["O", 0.7876, 0.7947, 0.8524], ["O", 0.6567, 0.8061, 0.6301], ["La", 0.9746, 0.1373, 0.9295], ["La", 0.5364, 0.4641, 0.712], ["O", 0.1876, 0.3484, 0.6283], ["Sc", 0.6657, 0.3521, 0.8267], ["O", 0.1855, 0.8309, 0.6314], ["O", 0.0096, 0.0223, 0.632], ["O", 0.3867, 0.5194, 0.7369], ["Sc", 0.347, 0.9984, 0.6511], ["O", 0.9903, 0.4862, 0.9607], ["La", 0.0043, 0.9685, 0.7895], ["O", 0.5034, 0.6514, 0.6793], ["La", 0.9753, 0.6174, 0.8071], ["O", 0.3417, 0.3412, 0.9114], ["La", 0.3352, 0.6689, 0.8404], ["O", 0.5054, 0.4914, 0.6294], ["O", 0.768, 0.8444, 0.7569], ["La", 0.0122, 0.864, 0.6624], ["O", 0.8164, 0.7857, 0.9111], ["Sc", 0.6551, 0.1684, 0.9389], ["O", 0.4996, 0.0055, 0.9623], ["O", 0.3531, 0.8123, 0.6795], ["La", 0.2785, 0.3243, 0.8641], ["La", 0.9763, 0.7757, 0.8736], ["O", 0.3457, 0.6631, 0.6306], ["O", 0.4956, 0.1886, 0.915], ["Sc", 0.676, 0.6574, 0.6521], ["Sc", 0.6814, 0.0923, 0.8758], ["O", 0.6788, 0.8208, 0.9645], ["O", 0.8292, 0.0263, 0.8905], ["O", 0.5291, 0.704, 0.9184], ["O", 0.0243, 0.0918, 0.6975], ["Sc", 0.7278, 0.6525, 0.7739], ["O", 0.0729, 0.1293, 0.8412], ["O", 0.824, 0.1546, 0.6286], ["O", 0.996, 0.9906, 0.9606], ["O", 0.3695, 0.2372, 0.7338], ["Sc", 0.8523, 0.4881, 0.6568], ["Sc", 0.672, 0.6634, 0.9389], ["O", 0.0124, 0.5003, 0.6308], ["O", 0.0812, 0.517, 0.838], ["O", 0.0969, 0.8539, 0.8248], ["O", 0.1522, 0.3147, 0.9603], ["Sc", 0.5064, 0.3192, 0.6493], ["La", 0.3212, 0.945, 0.9155], ["O", 0.8101, 0.1477, 0.9594], ["O", 0.6296, 0.9255, 0.8534], ["O", 0.121, 0.3892, 0.8919]]}, "structure_after_r2scan": {"lattice_angstrom": [[9.567, 5.524, 0.0], [-9.567, 5.524, 0.0], [0.0, 0.0, 47.504]], "sites_fractional": [["Ga", 0.0031, 0.499, 0.5914], ["Ga", 0.1687, 0.833, 0.5911], ["Ga", 0.0026, 0.0041, 0.5933], ["Ga", 0.1706, 0.3345, 0.5899], ["Ga", 0.337, 0.6674, 0.5907], ["Ga", 0.3346, 0.1659, 0.5896], ["Ga", 0.5032, 0.5008, 0.5895], ["Ga", 0.6697, 0.8333, 0.5908], ["Ga", 0.5037, 0.9996, 0.5897], ["Ga", 0.6713, 0.3338, 0.5901], ["Ga", 0.8382, 0.6681, 0.5912], ["Ga", 0.8349, 0.1647, 0.5906], ["N", 0.1696, 0.6668, 0.5776], ["N", 0.3357, 0.9986, 0.577], ["N", 0.169, 0.1673, 0.5772], ["N", 0.3374, 0.5021, 0.5767], ["N", 0.503, 0.8331, 0.577], ["N", 0.5035, 0.3339, 0.577], ["N", 0.6709, 0.667, 0.5772], ["N", 0.8353, 0.9988, 0.5774], ["N", 0.6689, 0.1666, 0.5768], ["N", 0.8375, 0.5014, 0.5774], ["N", 0.0036, 0.8363, 0.5782], ["N", 0.002, 0.3328, 0.5773], ["Ga", 0.167, 0.6668, 0.5364], ["Ga", 0.3334, 0.9994, 0.536], ["Ga", 0.1663, 0.1662, 0.5363], ["Ga", 0.3338, 0.5004, 0.5359], ["Ga", 0.5005, 0.8332, 0.536], ["Ga", 0.5005, 0.3334, 0.536], ["Ga", 0.6677, 0.6671, 0.5362], ["Ga", 0.834, 0.9998, 0.5365], ["Ga", 0.6671, 0.1667, 0.5359], ["Ga", 0.8342, 0.5006, 0.5363], ["Ga", 0.0005, 0.8343, 0.5368], ["Ga", 0.0001, 0.3334, 0.5363], ["N", 0.0, 0.5, 0.5225], ["N", 0.1667, 0.8333, 0.5225], ["N", 0.0, 0.0, 0.5225], ["N", 0.1667, 0.3333, 0.5225], ["N", 0.3333, 0.6667, 0.5225], ["N", 0.3333, 0.1667, 0.5225], ["N", 0.5, 0.5, 0.5225], ["N", 0.6667, 0.8333, 0.5225], ["N", 0.5, 0.0, 0.5225], ["N", 0.6667, 0.3333, 0.5225], ["N", 0.8333, 0.6667, 0.5225], ["N", 0.8333, 0.1667, 0.5225], ["Ga", 0.0, 0.5, 0.4813], ["Ga", 0.1667, 0.8333, 0.4813], ["Ga", 0.0, 0.0, 0.4813], ["Ga", 0.1667, 0.3333, 0.4813], ["Ga", 0.3333, 0.6667, 0.4813], ["Ga", 0.3333, 0.1667, 0.4813], ["Ga", 0.5, 0.5, 0.4813], ["Ga", 0.6667, 0.8333, 0.4813], ["Ga", 0.5, 0.0, 0.4813], ["Ga", 0.6667, 0.3333, 0.4813], ["Ga", 0.8333, 0.6667, 0.4813], ["Ga", 0.8333, 0.1667, 0.4813], ["N", 0.1667, 0.6667, 0.4678], ["N", 0.3333, 1.0, 0.4678], ["N", 0.1667, 0.1667, 0.4678], ["N", 0.3333, 0.5, 0.4678], ["N", 0.5, 0.8333, 0.4678], ["N", 0.5, 0.3333, 0.4678], ["N", 0.6667, 0.6667, 0.4678], ["N", 0.8333, 1.0, 0.4678], ["N", 0.6667, 0.1667, 0.4678], ["N", 0.8333, 0.5, 0.4678], ["N", 0.0, 0.8333, 0.4678], ["N", 1.0, 0.3333, 0.4678], ["Ga", 0.1667, 0.6667, 0.4266], ["Ga", 0.3333, 1.0, 0.4266], ["Ga", 0.1667, 0.1667, 0.4266], ["Ga", 0.3333, 0.5, 0.4266], ["Ga", 0.5, 0.8333, 0.4266], ["Ga", 0.5, 0.3333, 0.4266], ["Ga", 0.6667, 0.6667, 0.4266], ["Ga", 0.8333, 1.0, 0.4266], ["Ga", 0.6667, 0.1667, 0.4266], ["Ga", 0.8333, 0.5, 0.4266], ["Ga", 0.0, 0.8333, 0.4266], ["Ga", 1.0, 0.3333, 0.4266], ["N", 0.0, 0.5, 0.4131], ["N", 0.1667, 0.8333, 0.4131], ["N", 0.0, 0.0, 0.4131], ["N", 0.1667, 0.3333, 0.4131], ["N", 0.3333, 0.6667, 0.4131], ["N", 0.3333, 0.1667, 0.4131], ["N", 0.5, 0.5, 0.4131], ["N", 0.6667, 0.8333, 0.4131], ["N", 0.5, 0.0, 0.4131], ["N", 0.6667, 0.3333, 0.4131], ["N", 0.8333, 0.6667, 0.4131], ["N", 0.8333, 0.1667, 0.4131], ["Ga", 0.0, 0.5, 0.3719], ["Ga", 0.1667, 0.8333, 0.3719], ["Ga", 0.0, 0.0, 0.3719], ["Ga", 0.1667, 0.3333, 0.3719], ["Ga", 0.3333, 0.6667, 0.3719], ["Ga", 0.3333, 0.1667, 0.3719], ["Ga", 0.5, 0.5, 0.3719], ["Ga", 0.6667, 0.8333, 0.3719], ["Ga", 0.5, 0.0, 0.3719], ["Ga", 0.6667, 0.3333, 0.3719], ["Ga", 0.8333, 0.6667, 0.3719], ["Ga", 0.8333, 0.1667, 0.3719], ["N", 0.1667, 0.6667, 0.3585], ["N", 0.3333, 1.0, 0.3585], ["N", 0.1667, 0.1667, 0.3585], ["N", 0.3333, 0.5, 0.3585], ["N", 0.5, 0.8333, 0.3585], ["N", 0.5, 0.3333, 0.3585], ["N", 0.6667, 0.6667, 0.3585], ["N", 0.8333, 1.0, 0.3585], ["N", 0.6667, 0.1667, 0.3585], ["N", 0.8333, 0.5, 0.3585], ["N", 0.0, 0.8333, 0.3585], ["N", 1.0, 0.3333, 0.3585], ["H", 0.3333, 1.0, 0.337], ["H", 0.1667, 0.1667, 0.337], ["H", 0.3333, 0.5, 0.337], ["H", 0.5, 0.8333, 0.337], ["H", 0.6667, 0.6667, 0.337], ["H", 0.6667, 0.1667, 0.337], ["H", 0.8333, 0.5, 0.337], ["H", 0.0, 0.8333, 0.337], ["H", 1.0, 0.3333, 0.337], ["Ga", 0.9977, 0.4989, 0.9976], ["Ga", 0.1644, 0.8336, 0.9974], ["Ga", 0.9958, 0.9967, 0.0006], ["Ga", 0.1606, 0.3327, 0.9975], ["Ga", 0.3314, 0.672, 0.9995], ["Ga", 0.3297, 0.1657, 0.008], ["Ga", 0.4954, 0.5038, 0.9997], ["Ga", 0.6695, 0.8347, 0.0026], ["Ga", 0.4986, 0.0043, 0.0006], ["Ga", 0.6666, 0.336, 0.9995], ["Ga", 0.8312, 0.6646, 0.0003], ["Ga", 0.8293, 0.1664, 0.998], ["N", 0.1634, 0.6682, 0.0125], ["N", 0.3298, 0.9984, 0.0139], ["N", 0.1631, 0.1675, 0.0134], ["N", 0.3274, 0.5009, 0.0125], ["N", 0.5001, 0.8372, 0.0137], ["N", 0.4978, 0.3355, 0.0132], ["N", 0.6647, 0.6641, 0.0142], ["N", 0.8341, 0.0043, 0.0141], ["N", 0.6655, 0.1696, 0.0134], ["N", 0.8319, 0.4994, 0.0134], ["N", 0.9986, 0.8315, 0.0135], ["N", 0.996, 0.3319, 0.0125], ["Ga", 0.1655, 0.6664, 0.0537], ["Ga", 0.3326, 0.9971, 0.0554], ["Ga", 0.1639, 0.1673, 0.0552], ["Ga", 0.3318, 0.5001, 0.0539], ["Ga", 0.4996, 0.8334, 0.0547], ["Ga", 0.5023, 0.3358, 0.0552], ["Ga", 0.667, 0.6662, 0.0549], ["Ga", 0.8336, 0.0016, 0.0547], ["Ga", 0.6675, 0.1673, 0.0543], ["Ga", 0.8342, 0.5002, 0.0542], ["Ga", 0.0, 0.8326, 0.0543], ["Ga", 0.999, 0.3333, 0.0536], ["N", 0.0, 0.5, 0.0681], ["N", 0.1667, 0.8333, 0.0681], ["N", 0.0, 0.0, 0.0681], ["N", 0.1667, 0.3333, 0.0681], ["N", 0.3333, 0.6667, 0.0681], ["N", 0.3333, 0.1667, 0.0681], ["N", 0.5, 0.5, 0.0681], ["N", 0.6667, 0.8333, 0.0681], ["N", 0.5, 0.0, 0.0681], ["N", 0.6667, 0.3333, 0.0681], ["N", 0.8333, 0.6667, 0.0681], ["N", 0.8333, 0.1667, 0.0681], ["Ga", 0.0, 0.5, 0.1093], ["Ga", 0.1667, 0.8333, 0.1093], ["Ga", 0.0, 0.0, 0.1093], ["Ga", 0.1667, 0.3333, 0.1093], ["Ga", 0.3333, 0.6667, 0.1093], ["Ga", 0.3333, 0.1667, 0.1093], ["Ga", 0.5, 0.5, 0.1093], ["Ga", 0.6667, 0.8333, 0.1093], ["Ga", 0.5, 0.0, 0.1093], ["Ga", 0.6667, 0.3333, 0.1093], ["Ga", 0.8333, 0.6667, 0.1093], ["Ga", 0.8333, 0.1667, 0.1093], ["N", 0.1667, 0.6667, 0.1228], ["N", 0.3333, 1.0, 0.1228], ["N", 0.1667, 0.1667, 0.1228], ["N", 0.3333, 0.5, 0.1228], ["N", 0.5, 0.8333, 0.1228], ["N", 0.5, 0.3333, 0.1228], ["N", 0.6667, 0.6667, 0.1228], ["N", 0.8333, 1.0, 0.1228], ["N", 0.6667, 0.1667, 0.1228], ["N", 0.8333, 0.5, 0.1228], ["N", 0.0, 0.8333, 0.1228], ["N", 1.0, 0.3333, 0.1228], ["Ga", 0.1667, 0.6667, 0.164], ["Ga", 0.3333, 1.0, 0.164], ["Ga", 0.1667, 0.1667, 0.164], ["Ga", 0.3333, 0.5, 0.164], ["Ga", 0.5, 0.8333, 0.164], ["Ga", 0.5, 0.3333, 0.164], ["Ga", 0.6667, 0.6667, 0.164], ["Ga", 0.8333, 1.0, 0.164], ["Ga", 0.6667, 0.1667, 0.164], ["Ga", 0.8333, 0.5, 0.164], ["Ga", 0.0, 0.8333, 0.164], ["Ga", 1.0, 0.3333, 0.164], ["N", 0.0, 0.5, 0.1775], ["N", 0.1667, 0.8333, 0.1775], ["N", 0.0, 0.0, 0.1775], ["N", 0.1667, 0.3333, 0.1775], ["N", 0.3333, 0.6667, 0.1775], ["N", 0.3333, 0.1667, 0.1775], ["N", 0.5, 0.5, 0.1775], ["N", 0.6667, 0.8333, 0.1775], ["N", 0.5, 0.0, 0.1775], ["N", 0.6667, 0.3333, 0.1775], ["N", 0.8333, 0.6667, 0.1775], ["N", 0.8333, 0.1667, 0.1775], ["Ga", 0.0, 0.5, 0.2187], ["Ga", 0.1667, 0.8333, 0.2187], ["Ga", 0.0, 0.0, 0.2187], ["Ga", 0.1667, 0.3333, 0.2187], ["Ga", 0.3333, 0.6667, 0.2187], ["Ga", 0.3333, 0.1667, 0.2187], ["Ga", 0.5, 0.5, 0.2187], ["Ga", 0.6667, 0.8333, 0.2187], ["Ga", 0.5, 0.0, 0.2187], ["Ga", 0.6667, 0.3333, 0.2187], ["Ga", 0.8333, 0.6667, 0.2187], ["Ga", 0.8333, 0.1667, 0.2187], ["N", 0.1667, 0.6667, 0.2322], ["N", 0.3333, 1.0, 0.2322], ["N", 0.1667, 0.1667, 0.2322], ["N", 0.3333, 0.5, 0.2322], ["N", 0.5, 0.8333, 0.2322], ["N", 0.5, 0.3333, 0.2322], ["N", 0.6667, 0.6667, 0.2322], ["N", 0.8333, 1.0, 0.2322], ["N", 0.6667, 0.1667, 0.2322], ["N", 0.8333, 0.5, 0.2322], ["N", 0.0, 0.8333, 0.2322], ["N", 1.0, 0.3333, 0.2322], ["H", 0.3333, 1.0, 0.2536], ["H", 0.1667, 0.1667, 0.2536], ["H", 0.3333, 0.5, 0.2536], ["H", 0.5, 0.8333, 0.2536], ["H", 0.6667, 0.6667, 0.2536], ["H", 0.6667, 0.1667, 0.2536], ["H", 0.8333, 0.5, 0.2536], ["H", 0.0, 0.8333, 0.2536], ["H", 1.0, 0.3333, 0.2536], ["O", 0.2016, 0.5173, 0.6789], ["Sc", 0.4772, 0.3509, 0.9348], ["Sc", 0.3466, 0.6511, 0.7086], ["O", 0.8749, 0.2487, 0.8498], ["Sc", 0.9557, 0.4339, 0.8689], ["O", 0.3712, 0.8496, 0.8095], ["O", 0.738, 0.5909, 0.8119], ["La", 0.3603, 0.4136, 0.7788], ["O", 0.0096, 0.6577, 0.6755], ["O", 0.8535, 0.0574, 0.8032], ["Sc", 0.9941, 0.8296, 0.9393], ["O", 0.6658, 0.4908, 0.6729], ["O", 0.1695, 0.8616, 0.9594], ["O", 0.2414, 0.0137, 0.6872], ["Sc", 0.8566, 0.0401, 0.8462], ["O", 0.252, 0.4469, 0.8204], ["O", 0.8402, 0.3215, 0.6749], ["O", 0.5087, 0.9932, 0.6294], ["O", 0.3469, 0.7011, 0.9611], ["La", 0.4454, 0.0144, 0.7136], ["La", 0.9927, 0.3104, 0.8049], ["O", 0.5114, 0.1666, 0.6727], ["O", 0.9751, 0.6659, 0.911], ["O", 0.4894, 0.5018, 0.9611], ["Sc", 0.6506, 0.8395, 0.8853], ["O", 0.4743, 0.2579, 0.7988], ["La", 0.3555, 0.0139, 0.8325], ["O", 0.8063, 0.4892, 0.8584], ["O", 0.9227, 0.7912, 0.7742], ["Sc", 0.3395, 0.498, 0.6518], ["O", 0.5836, 0.9944, 0.9112], ["Sc", 0.2485, 0.1809, 0.7035], ["O", 0.6225, 0.4918, 0.757], ["O", 0.1305, 0.2417, 0.7769], ["Sc", 0.682, 0.1689, 0.654], ["O", 0.1129, 0.9665, 0.9076], ["La", 0.5508, 0.8864, 0.7767], ["O", 0.7819, 0.3214, 0.9048], ["O", 0.58, 0.1017, 0.755], ["Sc", 0.5313, 0.8551, 0.9458], ["O", 0.354, 0.1613, 0.628], ["O", 0.5476, 0.6696, 0.7986], ["O", 0.6418, 0.9986, 0.6822], ["Sc", 0.1668, 0.6606, 0.6547], ["O", 0.6493, 0.4961, 0.9159], ["La", 0.7926, 0.9555, 0.7097], ["O", 0.5791, 0.2073, 0.8543], ["Sc", 0.5143, 0.8369, 0.6538], ["O", 0.2913, 0.8693, 0.8708], ["Sc", 0.6331, 0.375, 0.8822], ["Sc", 0.8484, 0.5045, 0.9357], ["La", 0.0098, 0.2612, 0.6604], ["O", 0.3609, 0.3461, 0.6783], ["O", 0.488, 0.6658, 0.863], ["O", 0.8362, 0.6672, 0.6305], ["Sc", 0.6117, 0.6371, 0.8368], ["O", 0.4066, 0.8097, 0.7365], ["O", 0.7912, 0.7879, 0.6845], ["La", 0.2699, 0.5103, 0.9296], ["O", 0.5268, 0.4293, 0.8517], ["O", 0.7752, 0.3714, 0.7919], ["Sc", 0.587, 0.2824, 0.7645], ["O", 0.8283, 0.6586, 0.961], ["O", 0.6766, 0.3326, 0.6293], ["O", 0.6558, 0.3366, 0.9606], ["O", 0.7813, 0.8201, 0.8534], ["O", 0.6511, 0.8103, 0.6295], ["La", 0.9643, 0.117, 0.9302], ["La", 0.547, 0.4997, 0.712], ["O", 0.1863, 0.3544, 0.6284], ["Sc", 0.6545, 0.3761, 0.8236], ["O", 0.1821, 0.8372, 0.6306], ["O", 0.0081, 0.0184, 0.6313], ["O", 0.3676, 0.5199, 0.735], ["Sc", 0.3475, 0.0042, 0.65], ["O", 0.9851, 0.4934, 0.9596], ["La", 0.0357, 0.0151, 0.7946], ["O", 0.495, 0.6609, 0.6796], ["La", 0.9612, 0.6443, 0.8026], ["O", 0.3323, 0.3532, 0.9096], ["La", 0.3012, 0.6727, 0.8443], ["O", 0.5042, 0.4973, 0.6292], ["O", 0.6929, 0.8228, 0.749], ["La", 0.015, 0.8741, 0.6636], ["O", 0.8159, 0.8146, 0.9128], ["Sc", 0.6529, 0.1759, 0.9381], ["O", 0.4953, 0.0129, 0.9617], ["O", 0.346, 0.8225, 0.6769], ["La", 0.2687, 0.3413, 0.8617], ["La", 0.9728, 0.8036, 0.8732], ["O", 0.3432, 0.6676, 0.6301], ["O", 0.4891, 0.1952, 0.9146], ["Sc", 0.6775, 0.6669, 0.6511], ["Sc", 0.6878, 0.1256, 0.8756], ["O", 0.6721, 0.8258, 0.9644], ["O", 0.8357, 0.0575, 0.8895], ["O", 0.5228, 0.7134, 0.9181], ["O", 0.0375, 0.1082, 0.6976], ["Sc", 0.7114, 0.6838, 0.7742], ["O", 0.0736, 0.1311, 0.8413], ["O", 0.8273, 0.1618, 0.629], ["O", 0.989, 0.9839, 0.9625], ["O", 0.4111, 0.2381, 0.7327], ["Sc", 0.8497, 0.4953, 0.6565], ["Sc", 0.6666, 0.673, 0.9377], ["O", 0.0088, 0.5071, 0.6301], ["O", 0.0535, 0.5338, 0.8323], ["O", 0.0942, 0.8689, 0.8254], ["O", 0.1478, 0.3169, 0.9592], ["Sc", 0.506, 0.3253, 0.6504], ["La", 0.3161, 0.9559, 0.9167], ["O", 0.8034, 0.1489, 0.9591], ["O", 0.6358, 0.9624, 0.8526], ["O", 0.1525, 0.467, 0.8837]]}, "definitions": "The barrier for holes is the channel's valence edge less the insulator's, and that for electrons is the insulator's conduction edge less the channel's. By our own rule, the glass's valence edge passes over one filled level for every 20 anions, which in oxides usually puts it 0.2 to 0.7 eV under the highest, and with nitrogen can put it further. Its conduction edge passes over up to as many empty levels that are spread over fewer than ten atoms.", "run_times": ["r²SCAN and HSE06 on the channel's crystal (4 atoms): 11 s on 16 vCPUs (Intel Xeon).", "melt, quench and vibrations of the glass with PET-MAD, 6 runs (100 atoms): 1,692 to 2,012 s each on 4 vCPUs (AMD EPYC).", "r²SCAN relaxation of the glass in the DFT code, 6 runs (100 atoms): 200 to 399 s each on 16 vCPUs (AMD EPYC, Intel Xeon).", "levels of the glass in the DFT code, once with HSE06 and twice with dielectric-dependent PBE0, 6 runs (100 atoms): 235 to 506 s each on 16 vCPUs (AMD EPYC, Intel Xeon).", "melt and quench of the insulator on the channel with PET-MAD, 10 runs (282 atoms): 1,252 to 2,584 s each on 16 vCPUs (AMD EPYC).", "r²SCAN relaxation of the stack in the DFT code, 10 runs (372 atoms): 445 to 986 s each on 16 vCPUs (Intel Xeon)."]}